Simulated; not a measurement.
{"formula": "SrFe12O19", "space_group": "P6_3/mmc", "property": "the electronic and static permittivities, Born charges and optical vibrations at Γ", "method": {"name": "the dielectric response, starting from the crystal as relaxed in HSE06+D3", "program": "our DFT code", "as_run": ["Our DFT code calculated the response to a field and the vibrations at Γ by perturbation theory in HSE06+D3, for the relaxed crystal, in its magnetic order. The force constants come from a coarser k-mesh than usual, on which soft polar vibrations come out too soft."], "in_general": "Perturbation theory gives the electronic permittivity and, except in most magnets, the Born charges. Where it can't take the ground state's functional, another stands in. Harmonic vibrations give the ions' part. Against measurements, r²SCAN's electronic permittivity was typically 5% off (HSE06's 2%), at worst 31% high or 66% low, and the top frequency 3%. Across 120 crystals, r²SCAN's static permittivity was typically 4% off below 20, and 21% above. Our DFT code gives the electrons' response and force constants. A repeat uses VASP. Our own scripts take slopes where runs give only forces or Berry phases, impose symmetry and sum rules, find the modes, and apply Gonze and Lee's formulas."}, "notes": ["Our DFT code calculated the response to a field and the vibrations at Γ by perturbation theory in HSE06+D3, for the relaxed crystal, in its magnetic order. The force constants come from a coarser k-mesh than usual, on which soft polar vibrations come out too soft."], "caution": "Some of these results are doubtful; see the notes after them.", "structure": {"cell": {"a": 5.852, "c": 22.87}, "sites": [["Sr", "2c", "1/3", "2/3", 0.25], ["Fe", "2a", 0, 0, 0], ["Fe", "2b", 0, 0, 0.25], ["Fe", "4f", "1/3", "2/3", 0.5272], ["Fe", "4f", "1/3", "2/3", 0.6909], ["Fe", "12k", 0.1689, 0.3378, 0.1093], ["O", "4e", 0, 0, 0.1519], ["O", "4f", "1/3", "2/3", 0.0551], ["O", "6h", 0.8183, 0.6366, 0.25], ["O", "12k", 0.1571, 0.3142, 0.5524], ["O", "12k", 0.4958, 0.9916, 0.1513]], "relaxed_in": "HSE06+D3", "starting_structure": "a measured one from the Crystallography Open Database"}, "values": {"electronic_permittivity": null, "static_permittivity": null, "refractive_index": null, "birefringence": null, "lowest_optical_vibration_at_Γ_in_cm⁻¹": null, "highest_vibration_at_Γ_without_the_longitudinal_shift_in_cm⁻¹": null, "highest_vibration_at_Γ_with_the_longitudinal_shift_in_cm⁻¹": null}, "notes_on_the_results": {"notes": ["This tool's values are printed only as calculated, and are too unsure to count as results. It has a soft vibration that may be polar, which may need a finer k-mesh than is used for a cell of this size.", "Electronic permittivity ε∞, with the ions held: 5.75 in the plane of a and b and 5.12 along c, with a mean of 5.54. Well below the gap and above the vibrations, the mean gives a refractive index of 2.353, and the birefringence is 0.135, with the lower index for a field along c.", "Born charges in e, as means over directions, with their range over an element's sites: Sr +2.68, Fe +3.30 to +4.47, O −2.71 to −2.29.", "Static permittivity, with the ions free and the cell held: 22.7 in the plane of a and b and 32.1 along c, with a mean of 25.8. Of the 20.3 that the ions add to the mean, 3.60 comes from the vibration at 53 cm⁻¹ (kinetic energy 78% Fe and 20% Sr), 3.17 from that at 65 cm⁻¹ (86% Sr) and 2.93 from that at 285 cm⁻¹ (84% O and 15% Fe). The polar vibrations' mean frequency, weighted by what each adds and taken over inverse squares, is 94 cm⁻¹.", "Optical vibrations at Γ, without the longitudinal shift, run from 49 to 762 cm⁻¹, and number 189. The lowest one's kinetic energy is 70% Fe and 30% O, and the highest one's 99% O. With the field that a long polar wave brings, the polar vibrations reach 733 cm⁻¹ at most, so the highest frequency is still the 762 of one that isn't polar."], "on_the_method": {"caveats": ["This tool's values are printed only as calculated, and are too unsure to count as results. It has a soft vibration that may be polar, which may need a finer k-mesh than is used for a cell of this size.", "D3's coefficients change steeply with this crystal's size, which may have given it a false cell, energy, modulus or magnetic order."]}}, "run_times": {"this_calculation": ["Our DFT code, HSE06+D3 DFPT Γ-point phonons with their ground state (64 atoms, 9 k-points, spin-polarised): 6.8 h on 32 vCPUs (Intel Xeon).", "Our DFT code, HSE06 single point (64 atoms, 16 k-points, spin-polarised): 3.9 min on 16 vCPUs (Intel Xeon).", "Our DFT code, HSE06 DFPT permittivity and Born charges with their ground state (64 atoms, 16 k-points, spin-polarised): 5.6 h on 32 vCPUs (AMD EPYC).", "Together these used 397 vCPU-hours."]}}